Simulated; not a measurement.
{"formula": "CdSc2Se4", "space_group": "Fd-3m", "property": "point defect", "of": {"defect": "Cd vacancy"}, "method": {"name": "HSE06 supercell at one k-point, with the atoms held where r²SCAN+rVV10 left them after a search in PBEsol, and corrected for its size", "program": "VASP 6.6.1, with our DFT code for the band gap and the permittivities, and pydefect 0.10.1 for the correction"}, "notes": ["Charges from +2 to −2 were calculated, in a supercell of 56 atoms whose images lie 11.2 Å apart. There, at one mean-value k-point, away from Γ, VASP relaxed 27 defect structures with PBEsol, and then, with r²SCAN+rVV10, the best at each charge that the defect held. A relaxation stops, often at its first step in the second functional, once it is predicted to gain under 4 meV more in the first or 8 meV in the second, and that gain is counted. One that runs out of steps may have up to 50 meV left. The size correction (after Kumagai and Oba) uses a static permittivity of 15.5.", "At a charge of 0 or above, the vacancy's holes can bond the anions around it in many ways. So further starting structures brought those anions together, or moved one towards the empty site. The most promising new structures, if any, were also relaxed in r²SCAN+rVV10, and count where it finds them clearly lower. A still lower one isn't ruled out."], "caution": "Some of these results are doubtful; see the notes after them.", "values": {"host_band_gap_eV": 1.36, "stable_charges": [2, -2], "transition_levels": [{"charges": "+2/-2", "above_valence_band_eV": 0.37, "below_conduction_band_eV": 0.99}]}, "structure": {"origin_choice": 2, "cell": {"a": 11.229}, "sites": [["Cd", "8a", 0.125, 0.125, 0.125], ["Sc", "16d", 0.5, 0.5, 0.5], ["Se", "32e", 0.2596, 0.2596, 0.2596]], "relaxed_in": "r²SCAN+rVV10", "starting_structure": "a calculated one from the Materials Project"}, "ground_state": {"method": "r²SCAN+rVV10", "program": "our DFT code", "energy_above_hull_meV_per_atom": 0, "magnetic_order": "none"}, "notes_on_the_results": {"notes": ["VASP then ran HSE06 on four of the defect's structures and on the perfect cell, with the atoms held. Those are the states that were stable in r²SCAN or might become so, and the hybrid hasn't tested any other charge. The valence-band top is the perfect cell's highest level, moved by r²SCAN's step from its k-point to the true top, and the gap of 1.4 eV is HSE06's by our DFT code.", "As the Fermi level rises through the gap, the defect's charge goes from +2 to −2. (+2/−2) lies 0.37 eV above the valence-band top and 0.99 eV below the conduction-band bottom. It takes more than one electron at once (negative U), and there the charge +1 lies 0.93 eV higher by a hydrogen-like estimate, 0 lies 0.51 eV higher by a hydrogen-like estimate and −1 lies 0.19 eV higher by a hydrogen-like estimate.", "Counting from the valence-band top, the study from r²SCAN+rVV10's energies, in the same gap, has (+2/−2) at 0.23 eV.", "At a charge of −2, its 4 nearest Se (at first 2.62 Å away) move about 0.1 Å inwards. At a charge of +2, one Se atom nearby moves 3.3 Å, into the empty site, and then has 3 Se at 2.53 Å.", "At a charge of +2 it has in effect become Se on Cd's site beside a vacancy of Se. No barrier to that change was calculated, so a plain vacancy may persist, with other levels. Only the nearest neighbours are listed, so longer bonds may be left out.", "The remaining notes are on the crystal's structure and ground state.", "At its size, the gap in r²SCAN+rVV10 is typically 20 to 40% too narrow, by our tests, and can be under half the real one."], "on_the_method": {"known_error": "This sort of defect wasn't checked systematically, but donors' levels deeper than 0.1 eV were 0.3 eV from measured ones on average, and anion vacancies' 0.5 eV."}}, "run_times": {"this_property": ["Our DFT code, r²SCAN single point, 2 runs (14 atoms): 6 s (3×3×3 k-mesh) and 10 s (5×5×5 k-mesh) on 4 vCPUs (AMD EPYC).", "Our DFT code, r²SCAN single point with band energies, 2 runs (14 atoms, 4×4×4 k-mesh): 10 s (bands at 2 k-points) and 20 s (bands at 32 k-points) on 4 vCPUs (AMD EPYC).", "Our DFT code, HSE06 single point (14 atoms, 4×4×4 k-mesh): 33 s on 16 vCPUs (AMD EPYC 9R45).", "Our DFT code, r²SCAN single point with band energies (14 atoms, 4×4×4 k-mesh, bands at 4 k-points): 5 s on 4 vCPUs (AMD EPYC 9R45).", "Our DFT code, r²SCAN DFPT Γ-point phonons, permittivity and Born charges with their ground state (14 atoms, 4×4×4 k-mesh, 6×6×6 k-mesh for the density and further k-points of its own for the field's response): 2.4 min on 4 vCPUs (Intel Xeon 6975P-C).", "pydefect, finite-size charge corrections, 29 runs: 1 to 3 s each on 4 vCPUs, summing to 57 s.", "Its runs, timed or not, include those on the perfect crystal, and the semilocal search for the defect's structures."]}}